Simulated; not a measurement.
{"formula": "BiCdO2Cl", "space_group": "P2_1/m", "property": "relaxed structure and ground state", "method": {"name": "rVV10", "program": "VASP 6.6.1", "in_general": "The crystal is relaxed with density functional theory in VASP, a plane-wave PAW code, using rVV10, a nonlocal van der Waals functional, with spin. DFT starts from a learned potential's guess (PET-MAD or PET-OMat) where that lies near the starting structure, and from the starting structure too where the guess goes far. A few collinear magnetic orders are tried wherever a moment survives, and the relaxation keeps the starting symmetry unless such an order lowers it. All this is at 0 K, for perfectly ordered crystals, without zero-point energy, spin–orbit coupling or a Hubbard U. VASP gives the energies, forces and stresses, and our own optimiser moves the atoms and the cell, with the stress corrected for the finite cutoff.", "caveats": ["Spin–orbit coupling, which is left out, may narrow this gap. In our tests on 266 insulators with bismuth, pooled over methods from PBE and r²SCAN to hybrids and G₀W₀, it took 0.45 eV off the gap in the median, and up to 1.7."]}, "structure": {"cell": {"a": 6.158, "b": 4.232, "c": 7.663, "beta": 100.97}, "sites": [["Bi", "2e", 0.1935, 0.25, 0.4046], ["Cd", "2e", 0.1593, 0.25, 0.9046], ["O", "2e", 0.9529, 0.25, 0.5921], ["O", "2e", 0.987, 0.25, 0.1441], ["Cl", "2e", 0.5365, 0.25, 0.8081]], "relaxed_in": "rVV10", "starting_structure": "a measured one from the Crystallography Open Database", "before_relaxation": {"space_group": "P2_1/m", "cell": {"a": 6.059, "b": 4.14, "c": 7.588, "beta": 101.53}, "sites": [["Bi", "2e", 0.1899, 0.25, 0.4046], ["Cd", "2e", 0.1637, 0.25, 0.9092], ["O", "2e", 0.945, 0.25, 0.6], ["O", "2e", 0.987, 0.25, 0.136], ["Cl", "2e", 0.536, 0.25, 0.8182]]}}, "values": {"volume_Å3_per_atom": 19.6, "density_g_per_cm3": 6.59, "formation_energy_eV_per_atom": -1.362, "band_gap_eV": 2.77, "least_direct_gap_eV": 2.9, "magnetic_order": "none"}, "measured": ["Measured at 293 K: a = 6.059 Å, b = 4.140 Å, c = 7.588 Å and β = 101.53° (Kirik et al., Acta Crystallographica C, 2001; COD 2012362). The relaxed volume is 5.1% larger. In the measured cell, the relaxed fractional coordinates put every atom within 0.09 Å of its measured place."], "notes_on_the_results": {"notes": ["Relaxed BiCdO₂Cl: space group P2_1/m, 10 atoms in the primitive cell, 19.60 Å³ per atom, 6.59 g/cm³", "Neighbours: Bi has 4 O (1 at 2.15, 1 at 2.25 and 2 at 2.30 Å) and 3 Cl (2 at 3.31 and 1 at 3.40 Å). Cd has 4 O (1 at 2.29, 2 at 2.30 and 1 at 2.49 Å) and 3 Cl (1 at 2.57 and 2 at 3.36 Å) [1 more Cl at 3.77 Å]. O1 has 3 Bi (1 at 2.25 and 2 at 2.30 Å) and 1 Cd at 2.49 Å. O2 has 1 Bi at 2.15 Å and 3 Cd (1 at 2.29 and 2 at 2.30 Å). Cl has 3 Cd (1 at 2.57 and 2 at 3.36 Å) and 3 Bi (2 at 3.31 and 1 at 3.40 Å). The shortest Cd–Cd distance is 3.40 Å, Bi–Cd 3.59 Å and Bi–Bi 3.69 Å.", "The strongest bonds, judged by their lengths, form layers, and the shortest contact between those is Bi–Cl at 3.31 Å. The longer bonds between the layers would make it count as three-dimensional if all were about 0.1 Å shorter, so calling it layered says little about how firmly the layers hold.", "Formation energy: −1.362 eV per atom, from rhombohedral Bi (space group R-3m), hcp Cd (space group P6_3/mmc), O₂ molecules and Cl₂ molecules.", "Magnetism: no moments survive from a start with parallel spins.", "Band gap (rVV10): 2.77 eV, indirect, from a point near k = (0.08, 0.32, −0.51) to the zone-boundary point k = (0, 0, 0.5). The least direct gap is 2.90 eV, at the zone-boundary point k = (0, 0, 0.5). Spin–orbit coupling, which is left out, may narrow this gap. In our tests on 266 insulators with bismuth, pooled over methods from PBE and r²SCAN to hybrids and G₀W₀, it took 0.45 eV off the gap in the median, and up to 1.7. Here k is in the reciprocal axes of the conventional cell."]}, "run_times": {"this_calculation": ["VASP, rVV10 single point (10 atoms, 24 k-points, spin-polarised, light settings): 58 s on 16 vCPUs (Intel Xeon).", "The learned potential PET-OMat, finite-difference Hessian to precondition DFT's relaxation, 2 runs (10 atoms): 10 to 11 s each on 4 vCPUs (Intel Xeon).", "VASP, rVV10 relaxation, 2 runs (10 atoms): 2.6 min (24 k-points, 5 steps) and 4.3 min (100 k-points, 3 steps) on 16 vCPUs (AMD EPYC).", "VASP, rVV10 single point with band energies (10 atoms, 48 k-points, bands at 208 k-points): 4.5 min on 16 vCPUs (AMD EPYC).", "Together these used 3.3 vCPU-hours."]}}